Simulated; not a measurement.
{"formula": "Ba2AuGa", "space_group": "R3m", "property": "magnetic moments under pressure", "method": {"name": "r²SCAN+rVV10, from cells of slightly less and more volume with the shape and atoms relaxed, at 0 K", "program": "dft", "known_error": "In our tests of r²SCAN on three strongly magnetic metals, the net moment's fall with pressure was within 12% of the measured one in two of them, but three times too small in YFe₂, and in 29 crystals whose d ln m/d ln V was 1 or more, another meta-GGA found no magnetic order in half, and typically differed by a factor of two in the rest."}, "notes": ["Its molecules, chains or layers are only weakly bound to one another, so the modulus, and any slope per GPa, is rough.", "The values leave out spin–orbit coupling."], "caution": "Some of these results are doubtful; see the notes after them.", "values": {"log_moment_slope_with_log_volume": -4.5, "hydrostatic_bulk_modulus_GPa": 13.6}, "structure": {"cell": {"a": 4.622, "c": 25.869}, "sites": [["Ba", "3a", 0, 0, 0], ["Ba", "3a", 0, 0, 0.1636], ["Au", "3a", 0, 0, 0.4151], ["Ga", "3a", 0, 0, 0.7486]], "relaxed_in": "r²SCAN+rVV10", "starting_structure": "a calculated one from the Alexandria database"}, "ground_state": {"method": "r²SCAN+rVV10", "program": "dft", "energy_above_hull_meV_per_atom": 69, "magnetic_order": "ferromagnetic", "kind_of_order_is_decided_in_this_method": false}, "notes_on_the_results": {"notes": ["With 2% less and more volume (steps of 0.02 in ln V), and the shape and atoms relaxed, in the same magnetic order, the pressure changes by +0.28 and −0.26 GPa, which is a bulk modulus of 13.6 GPa. Each 1% of volume changes a by 0.18% and c by 0.65%.", "The integral of the spin density's size, which is 0.17 μB per atom, changes by +8.62% when squeezed and by −9.39% when stretched, so d ln m/d ln V is −4.50. The net moment changes by +0.054 and −0.056 μB per formula unit.", "Its elastic constants didn't settle whether the structure is mechanically stable, and these results are for it with its symmetry kept.", "The remaining notes are on the crystal's structure and ground state.", "The magnetic order is undecided, since no order with opposed spins was tried. DFT often gives a metal weak moments that the real one lacks, so this one's may not be real."]}, "run_times": {"this_property": ["r²SCAN+rVV10 relaxation in a fixed cell, 7 runs (4 atoms, 1,350 k-points, spin-polarised): from 26 s (1 step) to 2.1 min (4 steps) on 16 vCPUs, summing to 8.2 min."]}}